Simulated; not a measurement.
{"formula": "Sr2Rh5B2", "space_group": "R-3m", "property": "optical response and colour of a metal", "method": {"name": "r²SCAN", "program": "dft", "known_error": "In our tests on 21 metals, its reflectance near 633 nm missed the measured one by 4 percentage points in the median, but by 19 to 28 in copper, TiN and AuAl₂, and in an earlier test by 38 in VN."}, "notes": ["The spectrum is that of independent particles, without local fields or spin–orbit coupling. The free electrons' damping isn't calculated, but taken as 0.1 eV. The transitions between bands are smeared by 0.1 eV, and their lifetimes, which would smooth peaks and dips, are left out.", "A reflectance is a flat surface's at normal incidence, and the colour is that of its mirror reflection in daylight. They and ε are means over polarisations. The film is free-standing and has that mean ε, and the sunlight is AM1.5G. The sphere is far smaller than the wavelength, and a value for a range is a mean over photon energy.", "The lowest plasmon is taken as the first energy at which ε₁ rises through zero with an ε₂ under 2, or under 5 if that zero is sharp. The strongest peak of energy loss can lie far higher. Over 8 eV ε₁ often grazes zero, so the plasmon can be many eV wide, and another zero could have counted. Its energy hasn't been tested against measurement."], "values": {"unscreened_plasma_energy_of_free_electrons_eV": 3.6, "least_unscreened_plasma_energy_over_polarisations_eV": 3.19, "polarisation_of_plasmon_and_onset": "along c", "lowest_plasmon_eV": 9.92, "interband_onset_eV": null, "reflectance_percent": {"450 nm": 41, "550 nm": 50, "633 nm": 54, "650 nm": 55}, "permittivity_at_633_nm": {"ε1": -3.8, "ε2": 14}, "interband_ε2": {"0.5 eV": 69, "0.75 eV": 46, "1 eV": 41, "1.25 eV": 27, "1.5 eV": 18, "2 eV": 13, "3 eV": 10, "5 eV": 7.4}, "plasmonic_quality_−ε1/ε2_at_633_nm": 0.28, "colour_CIELAB": {"L*": 76, "a*": 2, "b*": 9, "C*": 9}, "sunlight_absorbed_by_an_opaque_piece_percent": 40, "daylight_through_a_10_nm_film_percent": 35, "width_of_hyperbolic_range_eV": 0.0, "absorption_of_a_small_sphere_in_water_um2_per_um3": {"400 to 700 nm": 22, "700 to 1350 nm": 5.7}, "mean_interband_ε2_from_800_to_2500_nm": 38}, "structure": {"cell": {"a": 5.568, "c": 31.505}, "sites": [["Sr", "6c", 0, 0, 0.3496], ["Sr", "6c", 0, 0, 0.4509], ["Rh", "3a", 0, 0, 0], ["Rh", "9d", 0.5, 0, 0.5], ["Rh", "18h", 0.1626, 0.8374, 0.9258], ["B", "6c", 0, 0, 0.1183], ["B", "6c", 0, 0, 0.2171]], "relaxed_in": "r²SCAN", "starting_structure": "a guess, made by putting other elements into another crystal's structure, and relaxing or resizing it with learned potentials"}, "ground_state": {"method": "r²SCAN", "program": "dft", "energy_above_hull_meV_per_atom": 0, "magnetic_order": "none"}, "notes_on_the_results": {"notes": ["The free electrons' plasma energy is 3.60 eV (3.2 across c and 4.3 along c). The plasmon is given for light polarised along c, where the crystal conducts best. That polarisation's ε₁ first rises through zero at 2.65 eV, but with an ε₂ of 8.6 that is too damped to count as a plasmon. The lowest zero that is sharp, or has little loss, is the plasmon at 9.92 eV.", "For light polarised along c, the ε₂ of the transitions between bands is already over 1 at 0.3 eV, the lowest energy that is looked at, so no onset is given. A clear window, in which it stays under 1 just above the plasmon, is looked for only where the plasmon lies under 5 eV.", "At 633 nm, depending on the polarisation, it reflects 52% across c and 58% along c, a contrast of 5 points by the unrounded values.", "The absorption of a small sphere of it in water has no strong, clear peak between 0.5 and 5 eV, but rises to 62 μm² per μm³ by 5 eV. The sphere's plasmon needs ε₁ near −3.5 and a small ε₂.", "From 5.93 eV to 7.12 eV, ε₁ is negative for one polarisation and positive for another, and that is the widest of several such stretches. But to count as hyperbolic it has to be larger in size than ε₂ in both, and no such range is 0.05 eV wide. Within that stretch it comes nearest at 6.56 eV, where ε is −1.1 + 4.1i across c and 1.5 + 4.5i along c."]}, "run_times": {"this_property": ["r²SCAN single point with independent-particle optics (18 atoms, 256 k-points, 267 bands, k·p interpolation between the k-points): 4.8 min on 4 vCPUs (AMD EPYC)."]}}